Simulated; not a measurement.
{"formula": "SrPd2", "space_group": "Fd-3m", "property": "electric field gradients and quadrupole couplings", "method": {"name": "r²SCAN", "program": "dft", "known_error": "In our tests on 74 crystals, 83 quadrupole couplings of various elements lay typically 10% from the measured ones, and within 25% four times in five, though small ones can be far off."}, "notes": ["The gradients are for atoms at rest. Vzz is the tensor's principal value of largest size."], "structure": {"origin_choice": 2, "cell": {"a": 7.857}, "sites": [["Sr", "8a", 0.125, 0.125, 0.125], ["Pd", "16d", 0.5, 0.5, 0.5]], "relaxed_in": "r²SCAN", "starting_structure": "a measured one from the Crystallography Open Database"}, "values": {"sites": {"Sr": {"Vzz_1e21_V_per_m2": 0.0}, "Pd": {"Vzz_1e21_V_per_m2": null}}}, "ground_state": {"method": "r²SCAN", "program": "dft", "energy_above_hull_meV_per_atom": 0, "magnetic_order": "none"}, "notes_on_the_results": {"notes": ["In 10²¹ V/m², Vzz comes out as −12.0 (asymmetry 0.00) at Pd. That isn't given as a value, since it's what is left of large parts that cancel, on which our codes have disagreed."]}, "run_times": {"this_property": ["r²SCAN single point with electric field gradients, 2 runs (6 atoms): 9 s (12×12×12 k-mesh) and 20 s (15×15×15 k-mesh) on 4 vCPUs."]}}